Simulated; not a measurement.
{"formula": "La4Rh7Sb6", "space_group": "Im-3m", "property": "Bader charges", "method": {"name": "r²SCAN, with Bader's analysis of the density", "program": "our DFT code", "known_error": "In our tests on over 100 crystals, our DFT code's and VASP's mean charges of an element differed by 0.01 e in the median, and by about 0.3 e at most, in perchlorates, where our DFT code's match a calculation with all the electrons."}, "notes": ["Sites are numbered by element in the order of the structure's list, and are given only where an element's atoms differ by 0.05 e or more.", "A Bader charge is not an oxidation state: in a salt it's usually smaller, and in an alloy it also counts how the atoms share the space.", "Our own script averages the atoms' charges, and gives any maximum of the density on a bond between two like atoms of a non-metal or metalloid to those atoms.", "Electrons between the atoms, as in an electride, count as an atom's unless the density has a maximum there.", "The values leave out spin–orbit coupling."], "values": {"mean_charges_e": {"La": 1.54, "Rh": -0.66, "Sb": -0.26}, "charges_of_unlike_sites_e": {"Rh1": -0.5, "Rh2": -0.68}, "mean_basin_volumes_Å3": {"La": 20.3, "Rh": 20.1, "Sb": 23.6}}, "structure": {"cell": {"a": 8.992}, "sites": [["La", "8c", 0.25, 0.25, 0.25], ["Rh", "2a", 0, 0, 0], ["Rh", "12d", 0.25, 0, 0.5], ["Sb", "12e", 0.3243, 0, 0]], "relaxed_in": "r²SCAN", "starting_structure": "a calculated one from the Alexandria database"}, "ground_state": {"method": "r²SCAN", "program": "our DFT code", "energy_above_hull_meV_per_atom": 32, "magnetic_order": "none"}, "run_times": {"this_property": ["Our DFT code, r²SCAN single point with Bader charges (17 atoms, 7×7×7 k-mesh): 51 s on 4 vCPUs (Intel Xeon)."]}}